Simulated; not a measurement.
{"formula": "Mg3Zn11", "space_group": "Immm", "property": "relaxed structure and formation energy", "method": {"name": "r²SCAN", "program": "dft", "known_error": "On alloys and other crystals with few anions or none in our tests, it missed measured formation enthalpies by 0.05 eV per atom and volumes by 1.5% on average. Its competing phases and elements may have used any of our builds. Put on one zero, their energies agreed within 0.13 meV per atom in nine of ten, but about one magnetic run in fifty ended in another state."}, "notes": ["A learned potential took the relaxation's first steps, and DFT finished it. No distortion of lower symmetry was looked for, except any that an order of spins or orbitals brings, so the crystal may be unstable against one.", "The hull is built from a list of measured and predicted phases of these elements, in the same method. Most of those were relaxed by a learned potential and then loosely by DFT, which in a few left the potential's cell as it was.", "The states at the Fermi level are averaged over about 0.1 eV.", "A label such as Mg1 counts that element's sites, in the structure's order.", "The formation energy is relative to hcp Mg and hcp Zn.", "Our list of phases has no other structure of this formula, so none was compared."], "structure": {"cell": {"a": 4.209, "b": 9.617, "c": 11.004}, "sites": [["Mg", "2a", 0, 0, 0], ["Mg", "4i", 0, 0, 0.2771], ["Zn", "2d", 0.5, 0, 0.5], ["Zn", "4h", 0, 0.149, 0.5], ["Zn", "8l", 0, 0.2777, 0.1445], ["Zn", "8l", 0, 0.3699, 0.3698]], "relaxed_in": "r²SCAN", "before_relaxation": {"source": "a calculated one from the Alexandria database", "space_group": "Immm", "cell": {"a": 4.218, "b": 9.867, "c": 11.203}, "sites": [["Mg", "2a", 0, 0, 0], ["Mg", "4i", 0, 0, 0.2792], ["Zn", "2d", 0.5, 0, 0.5], ["Zn", "4h", 0, 0.1524, 0.5], ["Zn", "8l", 0, 0.2799, 0.1453], ["Zn", "8l", 0, 0.372, 0.3673]]}}, "values": {"formation_energy_eV_per_atom": -0.051, "energy_above_hull_meV_per_atom": 60, "cohesive_energy_eV_per_atom": 1.57, "band_gap_eV": 0.0, "states_at_fermi_level_per_eV_per_atom": 0.26, "unenhanced_sommerfeld_coefficient_mJ_per_K2_per_mol_of_atoms": 0.61, "density_g_per_cm3": 5.91, "volume_Å3_per_atom": 15.91, "magnetic_order": "none", "dimensions_of_bonding": 3, "is_polar": false, "nearest_neighbours_Å": {"Zn–Zn": 2.5, "Mg–Zn": 2.84}, "neighbours": {"Mg1": "12 Zn (8 at 2.84 and 4 at 3.11 Å) and 2 Mg at 3.05 Å", "Mg2": "14 Zn at 2.84 to 3.23 Å and 1 Mg at 3.05 Å", "Zn1": "8 Zn (4 at 2.55 and 4 at 2.66 Å) and 4 Mg at 3.23 Å", "Zn2": "9 Zn at 2.55 to 2.87 Å and 2 Mg at 2.84 Å", "Zn3": "9 Zn (6 at 2.54 to 2.73 and 3 at 3.18 Å) and 4 Mg (1 at 3.04, 1 at 3.11 and 2 at 3.12 Å)", "Zn4": "6 Zn at 2.50 to 2.87 Å and 4 Mg (2 at 2.84 and 2 at 2.93 Å)"}, "lowest_mixture_of_other_formulas": [{"formula": "Mg2Zn11", "space_group": "Pm-3", "share_of_atoms": 0.663, "formation_energy_eV_per_atom": -0.084, "structure_is_from": "the Materials Project"}, {"formula": "MgZn2", "space_group": "P6_3/mmc", "share_of_atoms": 0.337, "formation_energy_eV_per_atom": -0.165, "structure_is_from": "the Materials Project"}], "energy_above_that_mixture_meV_per_atom": 60}, "notes_on_the_results": {"notes": ["The relaxed crystal is itself among the listed phases, one from Alexandria.", "No lower state came from starting with parallel spins."]}, "run_times": {"relaxation_and_ground_state": ["The learned potential PET-MAD, first guess at the structure, which DFT may not use (14 atoms): 12 s on 4 vCPUs (Intel Xeon).", "r²SCAN single point, 2 runs (14 atoms): 10 s (160 k-points, light settings) and 15 s (40 k-points, spin-polarised) on 4 vCPUs (AMD EPYC).", "r²SCAN single point, 3 runs (14 atoms): from 8 s (160 k-points, spin-polarised, light settings) to 12 s (375 k-points) on 16 vCPUs (AMD EPYC), summing to 29 s.", "r²SCAN relaxation, 2 runs (14 atoms): 17 s (160 k-points, 9 steps) and 21 s (375 k-points, 7 steps) on 16 vCPUs (AMD EPYC).", "r²SCAN single point with band energies (14 atoms, 192 k-points, bands at 204 k-points): 18 s on 16 vCPUs (AMD EPYC).", "Together these used 25 vCPU-minutes."]}}